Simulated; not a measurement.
{"material": "amorphous Sn₅₆In₄₄ oxide", "nominal_atomic_percent": {"In": 15.83, "O": 64.03, "Sn": 20.14}, "how_its_cells_were_made": "The learned potential PET-MAD-S 1.6 cooled 6 melts of about 101 atoms (starting temperature 3400 to 4300 K) at 75 to 280 K/ps, with its pressure corrected to DFT's, to 45% of their starting temperature, and then to 300 K in a few ps. VASP, in r²SCAN+rVV10 without spin, then relaxed each glass's atoms and volume at 0 K. Springs kept the hot anions from pairing. So fast a quench leaves more disorder than a real glass has, and the composition may really crystallise or unmix.", "cell": "Number 4 of 6. One cell's values scatter about the glass's.", "atoms_in_the_cell": {"In": 16, "O": 64, "Sn": 20}, "structure": {"method": "A learned potential's quench, last relaxed in r²SCAN+rVV10 by our DFT code.", "cubic_cell_side_angstrom": 10.914, "positions_angstrom": {"In": [[1.25, 4.41, 2.9], [5.74, 3.11, 4.56], [1.86, 1.01, 1.04], [3.31, 0.29, 3.97], [2.34, 8.97, 9.59], [0.19, 9.99, 3.13], [7.81, 8.76, 9.11], [4.75, 6.11, 2.92], [0.43, 0.88, 8.18], [8.4, 4.77, 4.07], [0.46, 6.46, 10.81], [8.14, 2.94, 7.11], [3.02, 2.87, 6.59], [2.59, 8.03, 2.01], [9.04, 10.02, 5.83], [10.6, 7.62, 7.89]], "O": [[6.94, 1.85, 5.7], [1.96, 5.81, 1.34], [0.59, 7.58, 5.99], [1.16, 8.43, 0.42], [5.05, 1.73, 7.88], [2.39, 1.43, 7.89], [6.6, 2.99, 10.61], [8.52, 6.56, 5.24], [2.93, 10.67, 10.67], [3.63, 1.34, 2.08], [10.15, 4.89, 0.1], [8.77, 10.44, 9.92], [1.19, 7.53, 3.51], [7.14, 4.36, 8.32], [6.01, 7.55, 6.11], [8.39, 3.5, 2.37], [7.03, 4.48, 5.8], [4.04, 2.03, 5.02], [7.61, 0.65, 1.34], [9.6, 5.71, 7.5], [9.44, 3.31, 5.49], [6.92, 5.84, 0.81], [1.82, 4.63, 9.64], [10.37, 3.09, 8.14], [6.21, 9.81, 8.1], [0.09, 5.23, 4.55], [9.27, 2.22, 0.01], [1.47, 7.11, 8.96], [6.3, 4.82, 3.39], [2.97, 5.19, 4.03], [9.25, 6.3, 2.71], [10.11, 0.71, 6.52], [3.89, 7.76, 4.03], [1.78, 5.22, 6.77], [3.49, 9.96, 8.17], [0.43, 9.82, 9.0], [4.34, 7.3, 1.18], [9.74, 8.99, 4.25], [10.91, 2.68, 3.02], [2.19, 10.01, 2.47], [1.65, 3.16, 1.16], [3.9, 2.69, 10.07], [4.52, 5.24, 9.9], [1.27, 0.34, 4.55], [10.77, 0.2, 1.31], [1.13, 2.94, 5.77], [6.9, 8.36, 0.13], [4.56, 4.42, 1.57], [6.7, 7.0, 8.65], [9.48, 8.8, 1.58], [7.63, 1.27, 8.24], [9.45, 0.64, 3.75], [4.6, 10.02, 5.79], [4.18, 4.35, 7.52], [0.88, 1.62, 10.08], [6.04, 2.29, 2.64], [6.57, 7.64, 3.09], [4.13, 7.65, 9.23], [9.75, 7.76, 9.91], [5.13, 10.26, 3.11], [5.61, 0.43, 10.52], [8.87, 8.58, 7.3], [3.36, 7.21, 6.82], [7.11, 10.12, 5.31]], "Sn": [[2.96, 5.83, 8.33], [10.25, 7.12, 4.35], [7.98, 7.48, 1.67], [6.14, 0.38, 6.73], [3.09, 4.23, 0.28], [6.57, 3.91, 1.51], [9.28, 1.71, 2.01], [5.58, 6.91, 10.52], [7.46, 6.13, 6.94], [7.6, 1.15, 10.24], [5.44, 3.57, 8.98], [4.76, 8.56, 7.42], [10.86, 4.44, 6.54], [5.76, 8.84, 4.45], [5.5, 0.66, 1.65], [2.31, 6.75, 5.15], [3.83, 0.79, 9.23], [10.76, 1.75, 4.83], [10.85, 3.33, 10.14], [10.32, 9.55, 10.83]]}}, "density": {"method": "The volume that VASP's r²SCAN+rVV10 gave after the learned potential's quench.", "known_error": "It was 4% from the measured density (root mean square) in 45 oxide glasses and dense films.", "g_per_cm3": 6.69}, "thermal_conductivity": {"method": "Calculated by the harmonic theory of Allen and Feldman, in r²SCAN+rVV10 without spin, by our plane-wave PAW DFT code. That relaxed the cell's atoms again at its volume, to 0.003 eV/Å, and found its force constants by perturbation theory, at 500 eV and Γ. They were interpolated to 4×4×4 wavevectors, with the long-ranged forces of the Born charges. A mode's diffusivity sums its couplings to the others by the heat flux, and we gave that sum's delta function a Gaussian's standard deviation of 1.1 meV, which is four spacings of the lower half of the modes. The modes have Bose–Einstein statistics, and the structure is frozen at every temperature. Anharmonicity, the long free paths of sound waves, any electrons' heat and a film's interfaces are left out.", "known_error": "It usually reads low, and it failed its check on films. For about 55 bulk oxide glasses at room temperature, it gave a median 0.8 of the measured value, and 0.65 to 1.1 for eight in ten. About a quarter of those were measured as diffusivities, which we multiplied by our own heat capacities. For 19 oxide and nitride films the median was 0.8 too, but that range was 0.5 to 1.6, and it predicted the changes between one laboratory's films no better than assuming none. In–Zn and In–Ga–Zn oxides read 0.45 to 0.75, and no oxide of Hf or Zr could be checked. Other temperatures are nearly unchecked, and the cold values can be much lower still, as Si₃N₄'s was at 100 K.", "at_300_k_w_per_m_k": 0.779, "along_x_y_and_z_at_300_k_w_per_m_k": [0.749, 0.773, 0.815], "by_temperature_w_per_m_k": {"100 K": 0.421, "150 K": 0.56, "200 K": 0.66, "250 K": 0.73, "300 K": 0.779, "400 K": 0.839, "500 K": 0.872, "600 K": 0.891}}, "dielectric_response": {"method": "Perturbation theory in r²SCAN+rVV10 by our DFT code, on a shifted 2×2×2 mesh, with the ions' part from the harmonic modes at Γ. One soft mode can dominate that part in a cell.", "known_error": "These weren't themselves checked against measurements. In 356 oxide cells both constants were a median 2% above those of a method in VASP, whose static constant erred by about 25% against measured oxides. That one was 1.6 to 1.8 times too high for five of nine films with much La or Zr, and only 0.4 to 0.6 of the four highest measured constants, those of Nb₂O₅, SrTa₂O₆, LaLuO₃ and a bismuth borate.", "electronic_dielectric_constant": 4.34, "static_dielectric_constant": 15.2, "mean_born_charges_e": {"In": 3.3, "O": -2.11, "Sn": 4.1}}, "notes_on_the_results": {"remarks": ["3 of the 6 melts showed Bragg peaks at first, and ended amorphous only when cooled again, faster."]}, "run_times": ["r²SCAN+rVV10 relaxation, perturbation theory with a field and Allen–Feldman sums in our DFT code (100 atoms): 665 s on 16 vCPUs (AMD EPYC)."]}